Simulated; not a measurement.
{"formula": "Sr3Cu2Zn4", "space_group": "P-6m2", "property": "Bader charges", "method": {"name": "r²SCAN, with Bader's analysis of the density", "program": "our DFT code", "known_error": "In our tests on over 100 crystals, our DFT code's and VASP's mean charges of an element differed by 0.01 e in the median, and by about 0.3 e at most, in perchlorates, where our DFT code's match a calculation with all the electrons."}, "notes": ["Sites are numbered by element in the order of the structure's list, and are given only where an element's atoms differ by 0.05 e or more.", "A Bader charge is not an oxidation state: in a salt it's usually smaller, and in an alloy it also counts how the atoms share the space.", "Our own script averages the atoms' charges, and gives any maximum of the density on a bond between two like atoms of a non-metal or metalloid to those atoms.", "Electrons between the atoms, as in an electride, count as an atom's unless the density has a maximum there."], "structure": {"cell": {"a": 4.373, "c": 26.327}, "sites": [["Sr", "2g", 0, 0, 0.0769], ["Sr", "2g", 0, 0, 0.2497], ["Sr", "2g", 0, 0, 0.414], ["Cu", "1c", "1/3", "2/3", 0], ["Cu", "1e", "2/3", "1/3", 0], ["Cu", "2h", "1/3", "2/3", 0.3321], ["Zn", "1d", "1/3", "2/3", 0.5], ["Zn", "1f", "2/3", "1/3", 0.5], ["Zn", "2h", "1/3", "2/3", 0.164], ["Zn", "2i", "2/3", "1/3", 0.1644], ["Zn", "2i", "2/3", "1/3", 0.332]], "relaxed_in": "r²SCAN", "starting_structure": "a calculated one from the Alexandria database"}, "values": {"mean_charges_e": {"Sr": 1.35, "Cu": -0.76, "Zn": -0.63}, "charges_of_unlike_sites_e": {"Cu1": -0.72, "Cu2": -0.72, "Cu3": -0.81, "Zn1": -0.64, "Zn2": -0.69, "Zn3": -0.64, "Zn4": -0.66, "Zn5": -0.55}, "mean_basin_volumes_Å3": {"Sr": 20.7, "Cu": 25.1, "Zn": 26.4}}, "ground_state": {"method": "r²SCAN", "program": "our DFT code", "energy_above_hull_meV_per_atom": 29, "magnetic_order": "none"}, "run_times": {"this_property": ["Our DFT code, r²SCAN single point with Bader charges (18 atoms, 242 k-points): 2.3 min on 4 vCPUs (Intel Xeon)."]}}